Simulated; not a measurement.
{"formula": "C5H16Cl2MgO9P2", "space_group": "P-1", "property": "refractive index and optical absorption", "method": {"name": "r²SCAN+rVV10 by independent particles, moved to HSE06's gap, without excitons, local fields, phonons or spin–orbit coupling", "program": "dft", "known_error": "In our tests on 54 crystals with direct gaps over 1.2 eV, it missed the refractive index measured below the gap by 3% on average, while Abbe numbers were about a quarter too high, and absorption near the edge was often only half the measured."}, "notes": ["Local fields would lower the index and the absorption most for light polarised perpendicular to its chains.", "The onsets share the error of HSE06's gap. In our tests on 19 crystals other than halides to which it gave over 6 eV, HSE06 missed the measured gap, mostly an edge of absorption, by 0.65 eV on average, and was usually too narrow.", "Coordinates of k are in the reciprocal axes of the conventional cell.", "The remaining notes are on the crystal's structure and ground state.", "The gap in r²SCAN+rVV10 is typically 20 to 30% too narrow, by our tests."], "values": {"refractive_index_at_long_wavelengths": 1.58, "electronic_permittivity": 2.5, "refractive_index_at_589_nm": 1.59, "refractive_index_at_589_nm_by_polarisation": {"at 37° from b": 1.56, "at 28° from c": 1.59, "at 38° from a": 1.63}, "birefringence_at_long_wavelengths": 0.072, "birefringence_at_589_nm": 0.075, "abbe_number": 64, "onset_of_direct_absorption_at_1_per_μm_eV": 6.66, "onset_above_band_gap_eV": 0.4, "onset_of_direct_absorption_at_10_per_μm_eV": 7.32, "direct_absorption_at_589_nm_per_μm": 0, "efficiency_of_an_ideal_solar_cell_0.5_μm_thick_by_direct_absorption_percent": 0.0}, "structure": {"cell": {"a": 7.269, "b": 8.285, "c": 11.646, "alpha": 95.21, "beta": 98.25, "gamma": 92.47}, "sites": [["Mg", "1a", 0, 0, 0], ["Mg", "1e", 0.5, 0.5, 0], ["H", "2i", 0.0104, 0.3074, 0.1547], ["H", "2i", 0.0615, 0.2503, 0.3615], ["H", "2i", 0.0812, 0.4606, 0.4077], ["H", "2i", 0.1549, 0.5931, 0.7699], ["H", "2i", 0.2527, 0.3712, 0.3318], ["H", "2i", 0.2379, 0.6767, 0.5035], ["H", "2i", 0.2923, 0.5547, 0.1697], ["H", "2i", 0.3168, 0.0171, 0.1463], ["H", "2i", 0.3271, 0.1741, 0.0881], ["H", "2i", 0.3311, 0.7814, 0.9293], ["H", "2i", 0.3627, 0.9658, 0.5396], ["H", "2i", 0.416, 0.6218, 0.6118], ["H", "2i", 0.4773, 0.8047, 0.0404], ["H", "2i", 0.4742, 0.6634, 0.1944], ["H", "2i", 0.473, 0.6931, 0.4811], ["H", "2i", 0.4641, 0.0888, 0.3486], ["C", "2i", 0.0072, 0.6008, 0.7757], ["C", "2i", 0.1044, 0.3693, 0.3385], ["C", "2i", 0.1136, 0.1814, 0.7405], ["C", "2i", 0.3969, 0.8786, 0.6032], ["C", "2i", 0.38, 0.7067, 0.5467], ["P", "2i", 0.0674, 0.3187, 0.8685], ["P", "2i", 0.2713, 0.0235, 0.7898], ["O", "2i", 0.0463, 0.7816, 0.0643], ["O", "2i", 0.0632, 0.5541, 0.1901], ["O", "2i", 0.1801, 0.9474, 0.8808], ["O", "2i", 0.2385, 0.1008, 0.1159], ["O", "2i", 0.2477, 0.3985, 0.9277], ["O", "2i", 0.2628, 0.8891, 0.684], ["O", "2i", 0.4251, 0.5546, 0.1638], ["O", "2i", 0.4479, 0.7397, 0.9639], ["O", "2i", 0.4639, 0.1029, 0.8224], ["Cl", "2i", 0.1043, 0.9126, 0.3306], ["Cl", "2i", 0.2156, 0.2935, 0.6385]], "relaxed_in": "r²SCAN+rVV10", "starting_structure": "a measured one from the Crystallography Open Database"}, "ground_state": {"method": "r²SCAN+rVV10", "program": "dft", "energy_above_hull_meV_per_atom": 137, "magnetic_order": "none"}, "notes_on_the_results": {"notes": ["Every transition is moved up by 1.19 eV, which makes the least direct gap 6.28 eV, as in HSE06. The band gap in HSE06 is 6.26 eV, and without phonons nothing is absorbed between the two.", "The transition across r²SCAN+rVV10's least direct gap, at the zone-boundary point k = (0.5, 0, −0.5), is forbidden or nearly so: its Kane energy 2|p|²/m is under 0.01 eV. The first transition at that point whose mean Kane energy is 1 eV or more lies 1.85 eV higher.", "Direct absorption that is under 1 per μm, but can still matter in a thick piece, begins at the least direct gap of 6.28 eV.", "Some polarisation reaches 1 per μm at 6.64 eV, and at 6.82 eV all of them do, a spread of 0.18 eV. The first polarisation lies at 28° from b and the last at 50° from a, 90° apart.", "Up to 13 eV, the mean ε₂, smoothed by 0.1 eV, has peaks of 1.5 at 8.2 eV and 3.6 at 11.7 eV."]}, "run_times": {"this_property": ["HSE06 single point with band energies (70 atoms, 12 k-points, bands at 7 k-points): 37 s on 32 vCPUs (AMD EPYC).", "r²SCAN+rVV10 single point with independent-particle optics (70 atoms, 24 k-points, 292 bands, k·p interpolation between the k-points): 56 s on 16 vCPUs (AMD EPYC).", "r²SCAN+rVV10 single point with independent-particle optics (70 atoms, 24 k-points, 1 k-point for the optics, 113 empty bands): 44 s on 16 vCPUs (AMD EPYC).", "Together these used 46 vCPU-minutes."]}}